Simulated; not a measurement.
{"formula": "LaAgGa", "space_group": "P-6m2", "property": "Bader charges", "method": {"name": "r²SCAN, with Bader's analysis of the density", "program": "our DFT code", "known_error": "In our tests on over 100 crystals, our DFT code's and VASP's mean charges of an element differed by 0.01 e in the median, and by about 0.3 e at most, in perchlorates, where our DFT code's match a calculation with all the electrons."}, "notes": ["Sites are numbered by element in the order of the structure's list, and are given only where an element's atoms differ by 0.05 e or more.", "A Bader charge is not an oxidation state: in a salt it's usually smaller, and in an alloy it also counts how the atoms share the space.", "Our own script averages the atoms' charges, and gives any maximum of the density on a bond between two like atoms of a non-metal or metalloid to those atoms.", "Electrons between the atoms, as in an electride, count as an atom's unless the density has a maximum there."], "caution": "The crystal's structure or ground state is in some doubt; see the notes after the results.", "structure": {"cell": {"a": 4.708, "c": 7.499}, "sites": [["La", "1a", 0, 0, 0], ["La", "1b", 0, 0, 0.5], ["Ag", "2h", "1/3", "2/3", 0.2445], ["Ga", "2i", "2/3", "1/3", 0.2799]], "relaxed_in": "r²SCAN", "starting_structure": "a calculated one from the Alexandria database"}, "values": {"mean_charges_e": {"La": 1.46, "Ag": -0.83, "Ga": -0.64}, "charges_of_unlike_sites_e": {"La1": 1.51, "La2": 1.42}, "mean_basin_volumes_Å3": {"La": 23.2, "Ag": 25.3, "Ga": 23.5}}, "ground_state": {"method": "r²SCAN", "program": "our DFT code", "energy_above_hull_meV_per_atom": 24, "magnetic_order": "none"}, "notes_on_the_results": {"notes": ["The remaining notes are on the crystal's structure and ground state.", "The crystal lies 24 meV per atom above another structure of this formula, one built by analogy with a form of CeAgGa, in space group Imm2."]}, "run_times": {"this_property": ["Our DFT code, r²SCAN single point with Bader charges (6 atoms, 847 k-points): 25 s on 4 vCPUs (Intel Xeon)."]}}